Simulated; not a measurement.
{"formula": "Zr3InB", "space_group": "Pm-3m", "property": "relaxed structure and formation energy", "method": {"name": "r²SCAN", "program": "dft", "known_error": "On alloys and other crystals with few anions or none in our tests, it missed measured formation enthalpies by 0.05 eV per atom and volumes by 1.5% on average. Its competing phases and elements may have used any of our builds. Put on one zero, their energies agreed within 0.13 meV per atom in nine of ten, but about one magnetic run in fifty ended in another state."}, "notes": ["A learned potential took the relaxation's first steps, and DFT finished it. No distortion of lower symmetry was looked for, except any that an order of spins or orbitals brings, so the crystal may be unstable against one.", "The hull is built from a list of measured and predicted phases of these elements, in the same method. Most of those were relaxed by a learned potential and then loosely by DFT, which in a few left the potential's cell as it was.", "In our tests the cohesive energies of 22 transition metals missed by 0.4 eV per atom on average, and a compound carries its elements' errors in proportion.", "The states at the Fermi level are averaged over about 0.1 eV.", "Our list of phases has no other structure of this formula, so none was compared."], "structure": {"cell": {"a": 4.658}, "sites": [["Zr", "3c", 0, 0.5, 0.5], ["In", "1a", 0, 0, 0], ["B", "1b", 0.5, 0.5, 0.5]], "relaxed_in": "r²SCAN", "before_relaxation": {"source": "a calculated one from the Alexandria database", "space_group": "Pm-3m", "cell": {"a": 4.673}, "sites": [["Zr", "3c", 0, 0.5, 0.5], ["In", "1a", 0, 0, 0], ["B", "1b", 0.5, 0.5, 0.5]]}}, "values": {"formation_energy_eV_per_atom": -0.506, "energy_above_hull_meV_per_atom": 39, "cohesive_energy_eV_per_atom": 5.64, "band_gap_eV": 0.0, "states_at_fermi_level_per_eV_per_atom": 0.55, "unenhanced_sommerfeld_coefficient_mJ_per_K2_per_mol_of_atoms": 1.31, "density_g_per_cm3": 6.56, "volume_Å3_per_atom": 20.21, "magnetic_order": "none", "dimensions_of_bonding": 3, "is_polar": false, "nearest_neighbours_Å": {"Zr–B": 2.33, "Zr–In": 3.29}, "neighbours": {"Zr": "2 B at 2.33 Å (180° apart), 8 Zr at 3.29 Å and 4 In at 3.29 Å", "In": "12 Zr at 3.29 Å [cuboctahedron]", "B": "6 Zr at 2.33 Å [BZr₆ octahedron]"}, "lowest_mixture_of_other_formulas": [{"formula": "Zr3In", "space_group": "Pm-3m", "share_of_atoms": 0.533, "formation_energy_eV_per_atom": -0.298, "structure_is_from": "the Materials Project"}, {"formula": "ZrB2", "space_group": "P6/mmm", "share_of_atoms": 0.267, "formation_energy_eV_per_atom": -1.063, "structure_is_from": "the Materials Project"}, {"formula": "Zr5In3B", "space_group": "P6_3/mcm", "share_of_atoms": 0.2, "formation_energy_eV_per_atom": -0.512, "structure_is_by_analogy": true}], "energy_above_that_mixture_meV_per_atom": 39}, "notes_on_the_results": {"notes": ["The formation energy is relative to ω-Zr (lower in r²SCAN than its usual form), tetragonal In and α-rhombohedral B.", "No lower state came from starting with parallel or opposed spins. The first, coarse run had moments, which died in the relaxation."]}, "run_times": {"relaxation_and_ground_state": ["The learned potential PET-MAD, first guess at the structure, which DFT may not use (5 atoms): 9 s on 4 vCPUs (AMD EPYC).", "r²SCAN single point, 15 runs: from 4 s (5 atoms, 432 k-points, light settings) to 21 s (10 atoms, 216 k-points, spin-polarised, light settings) on 4 vCPUs (AMD EPYC), summing to 2.9 min.", "r²SCAN relaxation, 2 runs (5 atoms, 500 k-points, spin-polarised, 4 steps): 12 to 13 s each on 4 vCPUs (AMD EPYC).", "r²SCAN single point with band energies (5 atoms, 500 k-points, bands at 85 k-points): 9 s on 4 vCPUs (AMD EPYC).", "Together these used 14 vCPU-minutes."]}}